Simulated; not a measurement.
{"formula": "CoSn0.5Zr1.5", "space_group": "I4/mcm", "property": "random alloy", "of": {"alloy": "Co(Sn1-xZrx)2", "x": 0.75}, "method": {"name": "r²SCAN on a special quasirandom cell of 48 atoms, at 0 K and without the entropy of mixing", "program": "The DFT code, and icet 4.0 for the arrangement", "known_error": "We have no test on such alloys, and in our tests on eight alloys of two metals, the mixing energy missed the measured or fitted one by 17 meV per atom on average, and by 48 in Cu–Au."}, "notes": ["In our tests on metals, r²SCAN made strong magnets' moments 14% too large on average, and gave moments to many that have no magnetic order, which can also shift a mixing energy.", "r²SCAN puts the magnetic metals Cr, Fe and Co too low in energy beside many of their compounds, so one that has been made can seem unstable, most of all where that element is among its competing phases. In our tests, the formation energies of CoSb, Co₂P, Zr₂Co, HfCo₂, FeGe, FeSi and Cr₃Si lay about 0.1 to 0.2 eV per atom above measured ones, but those of Pt's alloys with Cr or Fe (CrPt₃, FePt, FePt₃ and Fe₃Pt) lay about as far below. r²SCAN puts grey tin, the reference for Sn, about 0.1 eV per atom too far below white tin, the metal (against the real difference in Mehl et al., arXiv:2010.07168). So a metal's formation energy can be about 0.1 eV too high for each Sn atom, as our fit to measured intermetallics also finds, with a wide scatter. That changes its energy above the hull only where elemental Sn is a competing phase."], "caution": "Some of these results are doubtful; see the notes after them.", "values": {"mixing_energy_meV_per_atom": -136.8, "interaction_parameter_eV_per_shared_site": -1.094, "formation_energy_eV_per_atom": -0.233, "net_spin_moment_μB_per_atom": null, "mean_sizes_of_spin_moments_in_atomic_spheres_μB": {"Co": 0.83, "Zr": 0.06}, "density_g_per_cm3": 7.74, "volume_Å3_per_atom": 18.25, "volume_above_vegards_law_percent": -1.3}, "structure": {"cell": {"a": 6.36, "c": 5.416}, "sites": [["Co", "4a", 0, 0, 0.25], [{"Sn": 0.25, "Zr": 0.75}, "8h", 0.1696, 0.6696, 0]], "relaxed_in": "r²SCAN", "starting_structure": "one between the relaxed CoSn2 and Zr2Co, both begun in the structure of CoSn2, which is a measured one from the Crystallography Open Database"}, "ground_state": {"method": "r²SCAN", "program": "dft", "energy_above_hull_meV_per_atom": 203}, "notes_on_the_results": {"notes": ["Those differ slightly, which adds to the error of any difference between the runs, and can by itself fail a check.", "Among measured and predicted phases the hull is of ZrCo (Pm-3m), Zr5Sn3 (P6_3/mcm) and Co2ZrSn (Fm-3m), and lies 340 meV per atom below the end members in this structure, from which the mixing energy is taken.", "The mixing energy takes the end members on the cell's own k-points, and would be −136.7 meV per atom with them on their usual meshes. In our tests on small cells of metals, the k-points left errors of up to 4 meV per atom in the mixing energy.", "The cell's spins were started in the antiferromagnetic order that was found for Zr2Co. No other start was tried, so a lower state may exist, and a real alloy's spins may be disordered. The mixing energy is taken from each end member's own lowest state, which for CoSn2 is antiferromagnetic.", "The structure is the supercell's average, in CoSn2's symmetry, and the atoms lie up to 0.29 Å from its sites. A learned potential took the relaxation's first steps, and DFT finished it.", "The formation energy is relative to ferromagnetic fcc Co (lower in r²SCAN than its usual form), ω-Zr (lower in r²SCAN than its usual form) and grey Sn.", "The cell's net moment of 0.04 μB per atom doesn't count as a value, since it may depend on this one arrangement, and on how its spins were started."]}, "run_times": {"this_property": ["r²SCAN single point, 13 runs: from 4 s (6 atoms, 7×7×7 k-mesh, light settings) to 19 s (12 atoms, 144 k-points, spin-polarised, light settings) on 4 vCPUs, summing to 2.2 min.", "r²SCAN single point (12 atoms, 180 k-points, spin-polarised, light settings): 15 s on 16 vCPUs (AMD EPYC).", "r²SCAN relaxation, 2 runs (6 atoms, 7×7×7 k-mesh): 6 s (5 steps) and 6 s (4 steps) on 4 vCPUs (Intel Xeon 6975P-C).", "r²SCAN relaxation, 2 runs: 7 s (6 atoms, 768 k-points, 4 steps) and 13 s (12 atoms, 180 k-points, spin-polarised, 5 steps) on 16 vCPUs (AMD EPYC).", "r²SCAN single point with band energies (12 atoms, 384 k-points, bands at 123 k-points, spin-polarised): 67 s on 4 vCPUs (Intel Xeon 6975P-C).", "r²SCAN single point with density of states (12 atoms, 108 k-points, 864-point k-mesh for the density of states, spin-polarised): 40 s on 4 vCPUs (Intel Xeon Platinum 8488C).", "r²SCAN+SOC single point with density of states (12 atoms, 108 k-points, 864-point k-mesh for the density of states): 2.0 min on 16 vCPUs (AMD EPYC).", "The learned potential PET-OMat, first guess at the structure, which DFT may not use (6 atoms): 9 s on 4 vCPUs (AMD EPYC).", "r²SCAN single point, 15 runs: from 8 s (6 atoms, 7×7×7 k-mesh, light settings) to 79 s (12 atoms, 96 k-points, spin-polarised, light settings) on 4 vCPUs (AMD EPYC), summing to 6.9 min.", "r²SCAN single point, 8 runs (spin-polarised): from 17 s (12 atoms, 500 k-points) to 11 min (48 atoms, 5×5×5 k-mesh) on 16 vCPUs (AMD EPYC), summing to 14 min.", "r²SCAN relaxation, 3 runs (spin-polarised): from 9 s (6 atoms, 7×7×7 k-mesh, 5 steps) to 16 min (48 atoms, 4×4×4 k-mesh, 7 steps) on 16 vCPUs (AMD EPYC), summing to 16 min.", "r²SCAN relaxation, 2 runs (6 atoms, 5×5×5 k-mesh, spin-polarised): 13 s (2 steps) and 32 s (7 steps) on 4 vCPUs (AMD EPYC).", "r²SCAN single point, 3 runs (6 atoms, spin-polarised): from 27 s (192 k-points, light settings) to 90 s (45 k-points) on 4 vCPUs (AMD EPYC), summing to 2.5 min.", "r²SCAN single point with band energies (12 atoms, 384 k-points, bands at 193 k-points, spin-polarised): 43 s on 16 vCPUs (AMD EPYC).", "The learned potential PET-OMat, relaxations of the shaken end members, with the choice of their supercell (48 atoms): 19 s on 4 vCPUs (AMD EPYC).", "icet and the learned potential PET-OMat, search for a special quasirandom structure, and its relaxation to start DFT from (48 atoms): 31 s on 4 vCPUs (AMD EPYC).", "Together these used 10 vCPU-hours.", "Of these, the runs added for a random alloy's supercell (methods run: r²SCAN, a learned potential) used 9.4 vCPU-hours.", "A calculation may also rest on runs that weren't added for it.", "Its runs, timed or not, include those on its pure end members."]}}